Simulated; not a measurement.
{"formula": "Pa2Os2In", "space_group": "P4/mbm", "property": "plasma frequency and Fermi velocity", "method": {"name": "r²SCAN", "program": "The DFT code and BoltzTraP2 26.3.1", "known_error": "In our tests on 28 metals, its plasma frequencies missed the measured ones by 13% in the median and were mostly too high, most of all in the magnets Fe and FeSn, at 1.7 and 2.6 times the measured."}, "notes": ["BoltzTraP2 interpolated the bands from 110 irreducible k-points. The sums over the Fermi surface are at 300 K, without spin–orbit coupling. The plasma frequency is Drude's, unscreened. All electrons are taken to have one mean free path λ, which isn't calculated. Correlations that make electrons heavier are left out.", "In reality an actinide's 5f bands are much changed by spin–orbit coupling and by correlation, which are left out, so these figures are only a rough guide wherever those bands reach the Fermi level.", "The remaining notes are on the crystal's structure and ground state.", "Few compounds of Pa have been made, so a missing competing phase is likelier than usual.", "DFT can miss strong correlation in the 5f bands of protactinium, so the real states at the Fermi level may be quite different."], "structure": {"cell": {"a": 7.659, "c": 3.576}, "sites": [["Pa", "4g", 0.1662, 0.6662, 0], ["Os", "4h", 0.3634, 0.8634, 0.5], ["In", "2b", 0, 0, 0.5]], "relaxed_in": "r²SCAN", "starting_structure": "a calculated one, made by putting other elements into a structure from the Materials Project or the Crystallography Open Database and relaxing it with the learned potential PET-OMat"}, "values": {"plasma_frequency_eV": 3.24, "rms_fermi_velocity_1e5_m_per_s": 3.2, "resistivity_times_mean_free_path_1e-16_ohm_m2": 16.4, "lowest_plasma_frequency_eV": 2.96, "highest_plasma_frequency_eV": 3.74, "resistivity_times_mean_free_path_along_best_axis_1e-16_ohm_m2": 13.7, "resistivity_times_mean_free_path_along_worst_axis_1e-16_ohm_m2": 18.1}, "ground_state": {"method": "r²SCAN", "program": "dft", "energy_above_hull_meV_per_atom": 8, "magnetic_order": "none"}, "notes_on_the_results": {"notes": ["The plasma frequency is 2.96 eV in the ab plane and 3.74 along c, with a root mean square of 3.24. On their own k-mesh, these sums have 0.82 states per eV and atom at the Fermi level.", "The resistivity times λ is 18.1 × 10⁻¹⁶ Ω m² in the ab plane and 13.7 along c, with a harmonic mean of 16.4."]}, "run_times": {"this_property": ["r²SCAN single point with band energies (10 atoms, 275 k-points, bands at 48 k-points): 11 s on 4 vCPUs (AMD EPYC).", "r²SCAN single point with band energies, 2 runs (10 atoms, 275 k-points): 6 s (bands at 110 k-points) and 21 s (bands at 320 k-points) on 16 vCPUs.", "BoltzTraP2, band interpolation and Boltzmann transport, 2 runs (10 atoms, 8 bands): 5 s (48 irreducible k-points) and 5 s (110 irreducible k-points) on 4 vCPUs (AMD EPYC).", "Together these used 8.6 vCPU-minutes."]}}